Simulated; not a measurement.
{"material": "amorphous SiO₂/largely crystalline HfO₂ with an oxide layer of 75% Ba and 25% B", "family": "dipole layers between amorphous silica and largely crystalline hafnia", "design": {"dopant": "B", "codopant": "Ba", "share": 75}, "added_cations_1e14_per_cm2": {"B": 1.81, "Ba": 5.44}, "method": "Learned potentials made this structure. NEP89 quenched the two films, and PET-MAD relaxed them, and then, with every mass set to 25 u, melted the middle of the stack at 5000 K, held it at 3200 K for 4.5 ps, cooled it to 1400 K in 9 ps and then to 100 K, and relaxed it. r²SCAN at 500 eV (PAW, Γ point, dipole correction) then relaxed it for up to 12 steps, towards 0.12 eV/Å. Atoms tagged 0 stayed where the potentials put them, and those tagged 2 moved as one body. The undoped stacks' and crystalline oxides' values were calculated beforehand in the DFT code, with the same PAW files. A threshold shift is the vacuum step of a blank, which is the same stack with a layer of HfO₂, less this stack's.", "check_against_measurements": "This method missed its check: for six elements, differences between mean shifts were 0.32 V off, where 0.25 was allowed and predicting no change gives 0.44. That supports a large change's direction, and not its size. The other quantities are unchecked. No measured shift was compared for B. No measured shift was compared for Ba.", "limits": "There is no silicon channel, gate metal or fixed charge, and the layer was put at the interface by hand. The potentials have no explicit long-range electrostatics. PET-MAD's energies favour large dipoles more than r²SCAN's do, so it probably exaggerates differences between layers. The slab's free faces can set its gap. The melt's height is fixed by an assumed volume for each oxide, which the added thickness mostly repeats.", "note": "This is one small glass. Its step scatters from glass to glass by 0.6 to 1.2 V, depending on the layer, so only the mean of many is a prediction. A state's shares are as the DFT code divides it among the atoms, and another division would give other shares.", "zero_of_the_shifts": "The blank only adds HfO₂ to HfO₂, which should shift nothing, yet its vacuum step lies 0.26 ± 0.05 V from that of the stack with no layer, for an unknown cause. So the zero of these shifts is unsure by about that much, and those from the blank were mostly more negative than the measured ones.", "threshold_shift_of_all_cells_V": {"mean": -1.201, "standard_error": 0.093, "cells": 127, "mean_from_the_stack_with_no_layer": -0.94}, "r2SCAN": {"vacuum_step_hafnia_less_silica_eV": 0.054, "slab_gap_eV": 3.339, "highest_filled_state_shares": {"O": 0.84, "Si": 0.0, "Hf": 0.0, "Ba": 0.15, "B": 0.0}, "lowest_empty_state_shares": {"O": 0.7, "Si": 0.2, "Hf": 0.03, "Ba": 0.07, "B": 0.0}, "threshold_shift_V": -1.405, "largest_force_left_eV_per_angstrom": 0.093, "dopants": {"B": {"effective_coordination_number": 2.98, "oxygen_bond_angstrom": 1.373, "share_of_its_oxygens_on_Si": 0.0, "share_of_its_oxygens_on_Hf": 0.83}, "Ba": {"effective_coordination_number": 4.9, "oxygen_bond_angstrom": 2.674, "share_of_its_oxygens_on_Si": 0.39, "share_of_its_oxygens_on_Hf": 0.52}}, "Si_O_Si_bridges": 46, "oxygens_on_one_Si": 4, "O_O_bonds": 0}, "structure_from_the_learned_potentials": {"cell_angstrom": [10.5, 10.5, 29.0], "elements": "O O O O Si O O Si O Si O Si O O O O O Si Si O O Si Si Si O Si O O O Si O O O Si Si O O O Si O Si O O Si O Si O O Si O O O O O Si O O O O O O Si O Si Si O O O Si O O Si O O Hf O O O O O Hf O Hf Hf O O O Hf Hf O Hf Hf O O Hf Hf O O O O O O O O O Hf O O Hf Hf O O O O O O O Hf O O O Hf Hf Hf O Hf Hf O O O Hf O O O Hf O O O Hf O Hf O Hf O O Ba O Ba Ba B O B O O Ba Ba O O Ba O O", "tags": "11101010110011101010101001111111010100000111000000000001100111001111000111221212221211212222211111112212122121221211212111211122221221122111212211111111111111111", "positions_angstrom": [[2.229, 4.69, 11.149], [7.632, 8.177, 9.579], [9.707, 10.466, 14.084], [5.884, 2.443, 5.36], [10.088, 0.833, 12.814], [0.564, 1.267, 5.275], [6.557, 1.862, 11.791], [8.22, 1.629, 8.16], [8.739, 5.889, 9.098], [3.328, 3.9, 10.243], [4.979, 0.571, 7.126], [3.121, 4.092, 7.543], [6.375, 8.486, 12.104], [0.577, 9.066, 9.509], [1.176, 6.952, 12.063], [8.508, 2.124, 5.121], [10.035, 10.318, 11.515], [9.2, 8.319, 5.738], [1.536, 7.958, 8.851], [8.0, 7.351, 5.132], [5.376, 0.946, 9.696], [5.835, 0.018, 8.379], [6.73, 7.609, 10.856], [1.862, 1.843, 8.638], [3.276, 1.653, 5.492], [4.496, 7.744, 8.925], [8.384, 1.817, 9.75], [3.418, 4.861, 8.937], [10.149, 5.071, 11.126], [1.054, 5.898, 10.903], [7.837, 3.973, 10.928], [1.081, 6.477, 9.365], [7.012, 6.582, 7.409], [8.636, 5.326, 10.61], [3.934, 6.487, 6.03], [3.034, 8.136, 9.508], [9.583, 1.3, 7.357], [5.411, 6.386, 5.336], [4.66, 1.943, 6.31], [0.157, 7.94, 5.088], [6.974, 6.236, 5.807], [2.162, 10.216, 11.282], [2.91, 2.378, 9.761], [8.003, 2.398, 11.218], [1.915, 0.639, 7.546], [9.534, 1.0, 5.754], [1.792, 3.168, 7.675], [2.84, 7.321, 5.171], [8.152, 7.243, 8.369], [7.395, 0.229, 7.972], [2.162, 9.77, 5.285], [4.149, 7.168, 7.472], [7.429, 4.682, 5.489], [3.195, 5.057, 6.255], [1.643, 8.293, 5.668], [3.996, 1.339, 12.134], [5.35, 6.981, 10.105], [9.048, 9.944, 5.486], [7.467, 2.858, 7.402], [7.776, 6.438, 11.453], [4.752, 3.474, 10.887], [5.102, 1.853, 11.025], [4.41, 3.12, 7.399], [1.981, 0.748, 5.9], [2.553, 0.617, 12.613], [0.718, 1.252, 9.639], [5.387, 9.04, 8.636], [2.922, 10.263, 13.896], [7.337, 3.072, 5.794], [9.196, 7.953, 7.34], [1.437, 8.235, 7.265], [0.748, 10.34, 10.455], [3.01, 6.373, 14.49], [6.703, 10.074, 17.758], [2.285, 0.579, 23.484], [0.533, 6.978, 23.908], [5.749, 7.462, 17.933], [2.289, 9.826, 21.9], [7.757, 3.413, 20.321], [5.786, 9.833, 21.896], [9.284, 0.581, 23.482], [5.786, 7.306, 22.097], [0.428, 7.406, 18.715], [5.785, 0.583, 23.48], [4.017, 8.406, 20.308], [9.042, 6.533, 18.266], [5.785, 2.056, 22.09], [9.708, 10.456, 19.572], [7.537, 8.42, 22.38], [7.536, 4.538, 23.853], [5.785, 5.833, 23.485], [0.537, 3.166, 22.382], [4.037, 4.537, 23.856], [0.456, 3.492, 20.119], [7.583, 8.301, 17.785], [3.945, 2.154, 18.394], [1.842, 6.076, 18.183], [4.294, 5.586, 19.591], [1.072, 2.4, 16.206], [2.352, 3.448, 18.276], [0.536, 4.536, 23.853], [9.286, 7.301, 22.087], [0.554, 8.76, 20.274], [7.539, 6.98, 23.907], [7.133, 8.595, 19.991], [7.536, 3.17, 22.379], [2.286, 7.299, 22.094], [5.02, 3.253, 16.853], [4.034, 8.418, 22.384], [9.077, 4.964, 19.81], [7.536, 9.788, 23.855], [0.534, 9.785, 23.85], [7.16, 5.851, 20.08], [2.286, 2.049, 22.092], [7.987, 0.706, 20.126], [4.052, 0.356, 19.264], [4.034, 6.979, 23.912], [5.573, 7.134, 19.828], [9.287, 2.052, 22.092], [9.547, 9.022, 18.135], [3.964, 3.24, 20.249], [0.366, 2.639, 18.19], [4.035, 3.169, 22.382], [2.441, 9.73, 19.708], [7.794, 7.313, 16.04], [2.216, 4.842, 19.752], [2.285, 5.829, 23.485], [5.785, 4.584, 21.898], [4.035, 1.729, 23.908], [4.037, 9.787, 23.857], [5.943, 4.062, 19.786], [7.534, 1.73, 23.905], [9.283, 9.829, 21.897], [0.367, 6.02, 20.186], [6.248, 0.133, 19.608], [9.286, 4.578, 21.896], [0.536, 1.727, 23.911], [6.611, 4.664, 17.899], [8.482, 5.387, 16.492], [1.147, 0.805, 19.431], [9.285, 5.832, 23.479], [3.133, 1.312, 16.665], [0.536, 8.415, 22.379], [2.288, 4.578, 21.9], [1.143, 1.486, 12.84], [1.305, 4.625, 13.993], [1.904, 8.767, 18.064], [3.558, 7.882, 12.737], [8.832, 7.817, 13.644], [2.422, 2.258, 15.886], [5.883, 2.117, 19.007], [6.229, 3.9, 16.824], [9.09, 2.068, 12.37], [7.046, 4.009, 15.733], [3.92, 6.015, 16.657], [0.874, 10.241, 16.104], [9.673, 5.605, 15.035], [9.645, 1.156, 17.957], [5.196, 1.603, 14.786], [3.019, 2.862, 14.85], [9.492, 4.096, 17.908]]}, "structure_after_r2SCAN": {"cell_angstrom": [10.5, 10.5, 29.0], "elements": "O O O O Si O O Si O Si O Si O O O O O Si Si O O Si Si Si O Si O O O Si O O O Si Si O O O Si O Si O O Si O Si O O Si O O O O O Si O O O O O O Si O Si Si O O O Si O O Si O O Hf O O O O O Hf O Hf Hf O O O Hf Hf O Hf Hf O O Hf Hf O O O O O O O O O Hf O O Hf Hf O O O O O O O Hf O O O Hf Hf Hf O Hf Hf O O O Hf O O O Hf O O O Hf O Hf O Hf O O Ba O Ba Ba B O B O O Ba Ba O O Ba O O", "tags": "11101010110011101010101001111111010100000111000000000001100111001111000111221212221211212222211111112212122121221211212111211122221221122111212211111111111111111", "positions_angstrom": [[2.265, 4.694, 11.142], [7.665, 8.228, 9.536], [9.898, 10.802, 14.15], [5.884, 2.443, 5.36], [10.251, 1.043, 12.806], [0.564, 1.267, 5.275], [6.662, 1.944, 11.768], [8.22, 1.629, 8.16], [8.776, 5.927, 9.108], [3.354, 3.89, 10.239], [4.979, 0.571, 7.126], [3.121, 4.092, 7.543], [6.404, 8.697, 11.961], [0.605, 9.092, 9.544], [1.375, 7.034, 12.044], [8.508, 2.124, 5.121], [10.157, 10.398, 11.6], [9.2, 8.319, 5.738], [1.561, 7.987, 8.862], [8.0, 7.351, 5.132], [5.439, 0.963, 9.687], [5.835, 0.018, 8.379], [6.778, 7.698, 10.83], [1.862, 1.843, 8.638], [3.276, 1.653, 5.492], [4.521, 7.749, 8.918], [8.432, 1.86, 9.73], [3.438, 4.854, 8.931], [10.192, 5.232, 11.187], [1.143, 5.948, 10.931], [7.905, 4.059, 10.9], [1.134, 6.502, 9.378], [7.012, 6.582, 7.409], [8.686, 5.433, 10.646], [3.934, 6.487, 6.03], [3.069, 8.186, 9.488], [9.583, 1.3, 7.357], [5.411, 6.386, 5.336], [4.66, 1.943, 6.31], [0.157, 7.94, 5.088], [6.974, 6.236, 5.807], [2.247, 10.33, 11.204], [2.915, 2.379, 9.751], [8.091, 2.491, 11.176], [1.915, 0.639, 7.546], [9.534, 1.0, 5.754], [1.792, 3.168, 7.675], [2.84, 7.321, 5.171], [8.152, 7.243, 8.369], [7.395, 0.229, 7.972], [2.162, 9.77, 5.285], [4.149, 7.168, 7.472], [7.429, 4.682, 5.489], [3.195, 5.057, 6.255], [1.643, 8.293, 5.668], [4.13, 1.3, 12.101], [5.402, 7.008, 10.088], [9.048, 9.944, 5.486], [7.467, 2.858, 7.402], [7.813, 6.548, 11.459], [4.792, 3.471, 10.853], [5.194, 1.866, 11.023], [4.41, 3.12, 7.399], [1.981, 0.748, 5.9], [2.656, 0.706, 12.563], [0.692, 1.283, 9.614], [5.404, 9.037, 8.596], [2.842, 10.276, 13.82], [7.337, 3.072, 5.794], [9.196, 7.953, 7.34], [1.437, 8.235, 7.265], [0.803, 10.394, 10.46], [3.695, 6.598, 14.364], [7.59, 10.846, 17.557], [3.172, 1.415, 23.314], [1.419, 7.813, 23.738], [6.568, 8.287, 17.787], [3.175, 10.662, 21.73], [8.628, 4.229, 20.145], [6.672, 10.669, 21.726], [10.171, 1.416, 23.312], [6.672, 8.142, 21.927], [1.294, 8.189, 18.567], [6.672, 1.419, 23.311], [4.878, 9.221, 20.133], [9.937, 7.278, 18.095], [6.672, 2.892, 21.921], [10.537, 11.224, 19.46], [8.423, 9.256, 22.21], [8.422, 5.373, 23.683], [6.671, 6.668, 23.315], [1.423, 4.001, 22.212], [4.923, 5.372, 23.687], [1.324, 4.297, 19.974], [8.428, 9.048, 17.618], [4.79, 2.94, 18.235], [2.699, 6.856, 18.009], [5.142, 6.396, 19.399], [1.96, 2.987, 16.122], [3.194, 4.218, 18.125], [1.422, 5.371, 23.684], [10.172, 8.137, 21.918], [1.432, 9.566, 20.115], [8.425, 7.816, 23.737], [7.994, 9.393, 19.798], [8.423, 4.005, 22.21], [3.172, 8.134, 21.924], [5.737, 4.041, 16.595], [4.921, 9.254, 22.214], [9.979, 5.754, 19.658], [8.422, 10.623, 23.685], [1.42, 10.621, 23.681], [8.023, 6.64, 19.82], [3.172, 2.884, 21.923], [8.819, 1.509, 19.988], [4.925, 1.183, 19.176], [4.92, 7.814, 23.742], [6.42, 7.93, 19.675], [10.173, 2.887, 21.923], [10.372, 9.778, 18.019], [4.854, 4.054, 20.071], [1.238, 3.357, 18.094], [4.921, 4.005, 22.212], [3.306, 10.534, 19.534], [8.592, 7.948, 15.921], [3.098, 5.64, 19.582], [3.171, 6.665, 23.316], [6.671, 5.42, 21.728], [4.921, 2.564, 23.738], [4.923, 10.622, 23.687], [6.822, 4.855, 19.596], [8.421, 2.566, 23.736], [10.169, 10.665, 21.727], [1.269, 6.829, 20.044], [7.111, 0.925, 19.408], [10.173, 5.414, 21.726], [1.422, 2.562, 23.742], [7.345, 5.442, 17.645], [9.256, 6.036, 16.415], [1.979, 1.612, 19.312], [10.172, 6.667, 23.31], [4.037, 1.918, 16.6], [1.423, 9.25, 22.209], [3.174, 5.413, 21.731], [1.302, 1.672, 12.747], [1.98, 4.918, 14.063], [2.736, 9.57, 17.898], [3.796, 8.13, 12.587], [9.488, 8.082, 13.446], [3.263, 2.665, 15.711], [6.75, 2.928, 18.745], [6.976, 4.631, 16.592], [9.205, 2.21, 12.307], [7.854, 4.617, 15.551], [4.754, 6.872, 16.518], [1.329, 10.895, 15.989], [10.378, 6.131, 14.897], [10.464, 1.913, 17.841], [6.128, 2.234, 14.768], [3.727, 2.954, 14.488], [10.347, 4.818, 17.784]]}, "run_times": ["melt and quench of 2 cells with the learned potential PET-MAD, 64 runs (161 atoms): 2,412 to 5,776 s each on 4 vCPUs (AMD EPYC, Intel Xeon).", "r²SCAN relaxation, 127 runs (161 atoms): 145 to 1,361 s each on 16 vCPUs (AMD EPYC, Intel Xeon).", "HSE06 single point, 4 runs (161 atoms): 415 to 1,049 s each on 16 vCPUs (AMD EPYC, Intel Xeon)."]}